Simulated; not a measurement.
{"formula": "Sr3Mo2N6", "space_group": "Imm2", "property": "lattice thermal conductivity", "of": {"temperature_K": 600}, "method": {"name": "the phonons' Boltzmann equation with three-phonon, four-phonon and isotope scattering, and wave-like tunnelling between branches, on forces from r²SCAN", "program": "The DFT code, phono3py 4.13 and FourPhonon 1.3, with our own scripts for the force constants", "known_error": "In our test of r²SCAN near 300 K on 7 crystals with such strongly damped phonons, it was typically a factor of 1.4 from the measured value, and mostly too low."}, "notes": ["The crystal is taken as perfectly ordered, and any mixing of its elements on one kind of site, as in a solid solution, would usually lower the conductivity, and greatly if their masses differ widely.", "The conductivity is a mean over directions, for the perfect lattice as it is at 0 K, whether or not that survives to this temperature.", "The force constants were fitted to the forces in 128 randomly displaced supercells, with Born charges found by perturbation theory with r²SCAN.", "The strongest bonds set the cubic forces' share, which says little of a loosely held atom.", "The carriers' medians are weighted by the heat that each mode carries, and that of the free path needn't be the product of the other two. These medians follow whichever modes still carry the heat, so more scattering can raise them.", "The carriers' speed along a direction is only its part that way, and the figures that name no direction are of the mean.", "Branches are counted from the lowest at each wavevector.", "The phonons' mesh has 858 wavevectors, and a listed mode's share of the heat is that of all its equivalent wavevectors together. The modes nearest Γ also stand for the longer waves that the mesh misses, so their shares, and those of the lowest frequencies, depend on the mesh.", "Tunnelling between branches is in the conductivity, and is left out of the shares of the heat and of the medians.", "An element's sites are numbered in the order in which the structure lists them.", "Wavevectors q are in the reciprocal axes of the conventional cell. After ≡ comes the shortest equivalent one.", "The remaining notes are on the crystal's structure and ground state.", "The gap in r²SCAN is typically 20 to 30% too narrow, by our tests."], "caution": "Some of these results are doubtful; see the notes after them.", "structure": {"cell": {"a": 3.575, "b": 20.623, "c": 4.77}, "sites": [["Sr", "2a", 0, 0, 0], ["Sr", "4d", 0, 0.1836, 0.0738], ["Mo", "4d", 0, 0.3939, 0.0537], ["N", "4d", 0, 0.0765, 0.439], ["N", "4d", 0, 0.3074, 0.9941], ["N", "4d", 0, 0.4054, 0.4257]], "relaxed_in": "r²SCAN", "starting_structure": "a guess, made by putting other elements into another crystal's structure, and relaxing or resizing it with learned potentials"}, "values": {"conductivity_W_per_m_K": 3.3, "conductivity_by_axis_W_per_m_K": {"a": 4.8, "b": 2.4, "c": 2.6}, "isotopically_pure_conductivity_W_per_m_K": 3.3, "conductivity_in_100_nm_grains_W_per_m_K": 2.7, "conductivity_by_axis_within_one_100_nm_grain_W_per_m_K": {"a": 4.0, "b": 1.8, "c": 2.2}, "frequency_below_which_heat_is_carried_in_100_nm_grains_cm-1": {"50%": 76, "90%": 573}, "percent_of_heat_by_the_lowest_three_branches_in_100_nm_grains": 55, "lattice_thermal_diffusivity_mm2_per_s": 1.4, "isochoric_heat_capacity_MJ_per_m3_K": 2.4, "heat_carriers": {"median_free_path_nm": 13, "median_speed_km_per_s": 3.3, "median_lifetime_ps": 3.7, "percent_of_heat_capacity_that_carries_half_the_heat": 1.2}, "heat_carriers_along_the_best_direction": {"median_speed_km_per_s": 2.7, "median_lifetime_ps": 3.1, "percent_of_heat_capacity_that_carries_half_the_heat": 1.1}, "heat_carriers_along_the_worst_direction": {"median_speed_km_per_s": 2.4, "median_lifetime_ps": 6.2, "percent_of_heat_capacity_that_carries_half_the_heat": 0.26}, "frequency_below_which_heat_is_carried_cm-1": {"50%": 62, "90%": 407}, "percent_of_heat_by_frequency_cm-1": {"0 to 100": 72, "100 to 200": 13, "200 to 300": 3, "300 to 400": 2, "400 to 500": 1, "500 to 600": 2, "600 to 700": 5, "over 700": 2}, "percent_of_heat_by_branch": {"1": 24, "2": 19, "3": 20, "4": 7, "5": 6, "6": 2, "7 to 33": 22}, "modes_that_carry_the_most_heat": [{"branch": 3, "at": "q = (1/13, 0, 0)", "equivalent_wavevectors": 2, "frequency_cm-1": 45, "speed_km_per_s": 6.0, "lifetime_ps": 20, "percent_of_heat": 2.9}, {"branch": 1, "at": "q = (1/13, 1/3, 1/11)", "equivalent_wavevectors": 8, "frequency_cm-1": 19, "speed_km_per_s": 4.7, "lifetime_ps": 11, "percent_of_heat": 2.7}, {"branch": 3, "at": "q = (0, 1/3, 0)", "equivalent_wavevectors": 2, "frequency_cm-1": 32, "speed_km_per_s": 5.9, "lifetime_ps": 26, "percent_of_heat": 2.6}, {"branch": 3, "at": "q = (1/13, 1/3, 0)", "equivalent_wavevectors": 4, "frequency_cm-1": 51, "speed_km_per_s": 5.5, "lifetime_ps": 12, "percent_of_heat": 2.2}, {"branch": 1, "at": "q = (1/13, 1/3, 0)", "equivalent_wavevectors": 4, "frequency_cm-1": 28, "speed_km_per_s": 3.7, "lifetime_ps": 20, "percent_of_heat": 1.8}, {"branch": 3, "at": "q = (1/13, 1/3, 1/11)", "equivalent_wavevectors": 8, "frequency_cm-1": 62, "speed_km_per_s": 5.0, "lifetime_ps": 6.1, "percent_of_heat": 1.7}, {"branch": 3, "at": "q = (1/13, 0, 1/11)", "equivalent_wavevectors": 4, "frequency_cm-1": 57, "speed_km_per_s": 5.7, "lifetime_ps": 7.9, "percent_of_heat": 1.7}, {"branch": 1, "at": "q = (1/13, 0, 1/11)", "equivalent_wavevectors": 4, "frequency_cm-1": 13, "speed_km_per_s": 4.3, "lifetime_ps": 14, "percent_of_heat": 1.6}], "heat_capacity_weighted_anharmonic_linewidth_percent_of_frequency": 4.1, "cubic_forces_at_classical_thermal_displacements_percent_of_harmonic": 20, "four_phonon_percent_of_heat_carrying_phonons_scattering": 9, "tunnelling_percent_of_conductivity": 11}, "ground_state": {"method": "r²SCAN", "program": "dft", "energy_above_hull_meV_per_atom": 0, "magnetic_order": "none"}, "notes_on_the_results": {"notes": ["The conductivity would be 9% higher without four-phonon scattering, and 2% lower in the relaxation-time approximation.", "Our own correction for the longest sound waves, which phono3py's mesh samples poorly, gives 10% of the conductivity.", "The grains' walls are taken to scatter every phonon. The conductivity in grains includes 0.37 W/(m K) of tunnelling, which was calculated again with the walls' scattering added to the modes' widths. The values by axis within one grain include tunnelling.", "Tunnelling isn't calculated again for the mean values without four-phonon scattering and with one isotope of each element, but is held at 0.36 W/(m K).", "By the fitted force constants, the lowest optical mode at Γ is 56 cm⁻¹, moving the atoms mostly along a, with 43% of its kinetic energy on Sr (43% on Sr2), 41% on Mo and 16% on N; and the lowest mode of the waves that double the cell, at the zone-boundary point q = (0, 0, 1) ≡ (0, 1, 0), is 29 cm⁻¹, moving the atoms mostly along a, with 47% of its kinetic energy on Sr (27% on Sr2 and 19% on Sr1), 37% on Mo and 16% on N. Under 40 cm⁻¹ the fit can be off by tens of cm⁻¹, and can hide a weak instability. A mode can be low because its atoms are heavy, so these shares needn't show which atom is held most loosely.", "At 600 K its phonons are strongly damped. Heat then also shifts their frequencies, which is left out, and can change the value by a third or more.", "A separate calculation of its harmonic spectrum, by frozen waves, found no imaginary mode at its own wavevectors.", "The remaining notes are on the crystal's structure and ground state.", "The crystal's relaxation moved far from the starting structure.", "The crystal's relaxation began in space group C2 with 11 atoms in the primitive cell, and ended within 0.03 Å of the higher symmetry of space group Imm2."]}, "run_times": {"this_property": ["Drawing of randomly displaced supercells: 2 s on 4 vCPUs (AMD EPYC).", "r²SCAN single point, 94 runs: from 9 s (44 atoms, 10 k-points) to 28 s (55 atoms, 3×3×3 k-mesh) on 16 vCPUs, summing to 18 min.", "r²SCAN single point, 38 runs: from 15 s (33 atoms, 12 k-points) to 26 s (33 atoms, 16 k-points) on 4 vCPUs (AMD EPYC), summing to 13 min.", "r²SCAN DFPT permittivity and Born charges with their ground state (11 atoms, 80 k-points, further k-points of its own for the field's response): 25 s on 16 vCPUs (AMD EPYC).", "phono3py and FourPhonon, phonon Boltzmann transport with three-phonon scattering and randomly sampled four-phonon processes, after a fit of force constants to given forces (11 atoms, 858 three-phonon q-points): 4.2 min on 16 vCPUs (AMD EPYC).", "Together these used 7.0 vCPU-hours."]}}